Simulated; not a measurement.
{"formula": "La4Ir2Au5", "space_group": "P2/m", "property": "Mössbauer parameters", "of": {"nucleus": "193Ir"}, "method": {"name": "r²SCAN", "program": "dft", "known_error": "These runs use's own PAW data, which differ from the ground state's."}, "notes": ["Spin–orbit coupling is left out, which can move the gradients at and beside Ir and Au. In our tests it moved some heavy elements' by next to nothing, and Bi's in Bi₂Se₃ by over half.", "Where the asymmetry is near 1, the signs and Vzz's axis say little."], "structure": {"cell": {"a": 7.397, "b": 4.008, "c": 9.101, "beta": 92.7}, "sites": [["La", "2m", 0.2596, 0, 0.6087], ["La", "2m", 0.2889, 0, 0.154], ["Ir", "2n", 0.4591, 0.5, 0.3583], ["Au", "1b", 0, 0.5, 0], ["Au", "2n", 0.0746, 0.5, 0.3553], ["Au", "2n", 0.343, 0.5, 0.8869]], "relaxed_in": "r²SCAN", "starting_structure": "a calculated one from the Alexandria database"}, "values": {"sites": {"Ir": {"isomer_shift_mm_per_s": 1.85, "quadrupole_splitting_mm_per_s": 4.87, "Vzz_1e21_V_per_m2": 27.9, "asymmetry": 0.91, "Vzz_axis": "along b"}}}, "ground_state": {"method": "r²SCAN", "program": "dft", "energy_above_hull_meV_per_atom": 57, "magnetic_order": "none"}, "notes_on_the_results": {"notes": ["The parameters are for atoms at rest. Velocities are for the γ ray of 73 keV. The splitting has the sign of eQVzz, for the ground level's tabulated quadrupole moment Q of +751 mb (Stone, IAEA, INDC(NDS)-0833, 2021).", "By Löwdin's projections in the DFT code, Ir's d orbitals hold 8.14 electrons, and dxy + dx²−y² − (dxz + dyz)/2 − dz² is −0.06, with z along the axis of Vzz. These counts move charge from anions to cations, so they compare only between sites with like neighbours, and to about 0.03 electron. A positive imbalance makes Vzz more positive, but uneven p orbitals, which aren't counted, often outweigh it.", "The isomer shift is against Ir metal, from the density at the nucleus by a straight line that is fitted to the measured shifts of 7 sites. So few sites make the known error itself unsure, and five of them are complex ions, which we calculated in salts of our own choice."]}, "run_times": {"this_property": ["r²SCAN single point with electric field gradients (11 atoms, 660 k-points): 2.0 min on 4 vCPUs (Intel Xeon).", "r²SCAN single point with electric field gradients on a coarser k-mesh as a check (11 atoms, 320 k-points): 81 s on 4 vCPUs (Intel Xeon).", "r²SCAN single point (11 atoms, 320 k-points): 23 s on 16 vCPUs (AMD EPYC).", "Together these used 19 vCPU-minutes."]}}